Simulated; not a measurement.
{"formula": "La3FeIn3Ge2", "space_group": "P-62m", "property": "relaxed structure and formation energy", "method": {"name": "r²SCAN", "program": "dft", "known_error": "On magnetic metals in our tests, it missed measured formation enthalpies by 0.08 eV per atom and volumes by 2% on average. Its competing phases and elements may have used any of our builds. Put on one zero, their energies agreed within 0.13 meV per atom in nine of ten, but about one magnetic run in fifty ended in another state."}, "notes": ["A learned potential took the relaxation's first steps, and DFT finished it. No distortion of lower symmetry was looked for, except any that an order of spins or orbitals brings, so the crystal may be unstable against one.", "The hull is built from a list of measured and predicted phases of these elements, in the same method. Most of those were relaxed by a learned potential and then loosely by DFT, which in a few left the potential's cell as it was.", "In our tests the cohesive energies of 22 transition metals missed by 0.4 eV per atom on average, and a compound carries its elements' errors in proportion.", "The states at the Fermi level are averaged over about 0.1 eV.", "Our list of phases has no other structure of this formula, so none was compared.", "r²SCAN puts the magnetic metals Cr, Fe and Co too low in energy beside many of their compounds, so one that has been made can seem unstable, most of all where that element is among its competing phases. In our tests, the formation energies of CoSb, Co₂P, Zr₂Co, HfCo₂, FeGe, FeSi and Cr₃Si lay about 0.1 to 0.2 eV per atom above measured ones, but those of Pt's alloys with Cr or Fe (CrPt₃, FePt, FePt₃ and Fe₃Pt) lay about as far below.", "r²SCAN can give a metal moments that are too large, or that the real one lacks, and can choose the wrong order."], "caution": "Some of these results are doubtful; see the notes after them.", "structure": {"cell": {"a": 7.591, "c": 4.469}, "sites": [["La", "3f", 0.4045, 0, 0], ["Fe", "1a", 0, 0, 0], ["In", "3g", 0.765, 0, 0.5], ["Ge", "2d", "1/3", "2/3", 0.5]], "relaxed_in": "r²SCAN", "before_relaxation": {"source": "a calculated one from the Alexandria database", "space_group": "P-62m", "cell": {"a": 7.534, "c": 4.477}, "sites": [["La", "3f", 0.3983, 0, 0], ["Fe", "1a", 0, 0, 0], ["In", "3g", 0.7656, 0, 0.5], ["Ge", "2d", "1/3", "2/3", 0.5]]}}, "values": {"formation_energy_eV_per_atom": -0.64, "energy_above_hull_meV_per_atom": 66, "cohesive_energy_eV_per_atom": 4.13, "band_gap_eV": 0.0, "states_at_fermi_level_per_eV_per_atom": 0.38, "unenhanced_sommerfeld_coefficient_mJ_per_K2_per_mol_of_atoms": 0.91, "density_g_per_cm3": 7.16, "volume_Å3_per_atom": 24.78, "magnetic_order": "antiferromagnetic", "kind_of_order_is_decided_in_this_method": true, "net_moment_μB_per_formula_unit": 0.0, "dimensions_of_bonding": 3, "is_polar": false, "nearest_neighbours_Å": {"Fe–In": 2.86, "In–Ge": 2.97, "La–Fe": 3.07}, "neighbours": {"La": "1 Fe at 3.07 Å, 4 Ge at 3.21 Å, 6 In (4 at 3.48 and 2 at 3.53 Å) and 4 La at 4.00 Å", "Fe": "6 In at 2.86 Å and 3 La at 3.07 Å", "In": "2 Fe at 2.86 Å, 2 Ge at 2.97 Å, 2 In at 3.09 Å and 6 La (4 at 3.48 and 2 at 3.53 Å)", "Ge": "3 In at 2.97 Å and 6 La at 3.21 Å"}, "lowest_mixture_of_other_formulas": [{"formula": "La2InGe2", "space_group": "P4/mbm", "share_of_atoms": 0.556, "formation_energy_eV_per_atom": -0.868, "structure_is_from": "the Materials Project"}, {"formula": "LaIn2", "space_group": "Imma", "share_of_atoms": 0.333, "formation_energy_eV_per_atom": -0.67, "structure_is_from": "the Materials Project"}, {"formula": "Fe", "share_of_atoms": 0.111}], "energy_above_that_mixture_meV_per_atom": 66}, "notes_on_the_results": {"notes": ["The formation energy is relative to double hcp La, ferromagnetic bcc Fe, tetragonal In and diamond Ge.", "In its magnetic order, a distortion shifts atoms by up to 0.02 Å, which is averaged out in the structure that is given."]}, "run_times": {"relaxation_and_ground_state": ["The learned potential PET-OMat, first guess at the structure, which DFT may not use (9 atoms): 9 s on 4 vCPUs (AMD EPYC).", "r²SCAN single point, 5 runs (spin-polarised): from 30 s (9 atoms, 45 k-points) to 2.5 min (9 atoms, 539 k-points) on 4 vCPUs, summing to 6.0 min.", "r²SCAN relaxation (9 atoms, 225 k-points, spin-polarised, 6 steps): 75 s on 16 vCPUs (AMD EPYC).", "r²SCAN single point (9 atoms, 200 k-points, light settings): 13 s on 4 vCPUs (Intel Xeon).", "r²SCAN single point, 6 runs (18 atoms, spin-polarised): from 24 s (144 k-points, light settings) to 51 s (240 k-points) on 16 vCPUs, summing to 3.4 min.", "r²SCAN relaxation, 2 runs (18 atoms, 5×5×5 k-mesh, spin-polarised, 5 steps): 60 to 72 s each on 16 vCPUs (AMD EPYC).", "r²SCAN single point with band energies (18 atoms, 240 k-points, bands at 102 k-points, spin-polarised): 1.8 min on 16 vCPUs (AMD EPYC).", "Together these used 2.7 vCPU-hours."]}}